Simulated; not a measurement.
{"formula": "PbIn2F4", "space_group": "I4/mmm", "property": "band gap", "method": {"name": "HSE06, without phonons or spin–orbit coupling, but for the values that name the coupling", "program": "dft", "known_error": "In our tests on 150 semiconductors to which it gave 1 to 4 eV, HSE06 missed the measured gap by 0.3 eV on average, and was up to about 1 eV too narrow in ionic ones."}, "notes": ["The change that spin–orbit coupling makes to the gap is from HSE06 made self-consistent with it.", "In our tests on five halides of Tl or Pb, HSE06's gap with the coupling was 0.4 to 1.0 eV narrower than the measured one.", "Coordinates of k are in the reciprocal axes of the conventional cell."], "structure": {"cell": {"a": 4.053, "c": 15.692}, "sites": [["Pb", "2a", 0, 0, 0], ["In", "4e", 0, 0, 0.316], ["F", "8g", 0, 0.5, 0.0967]], "relaxed_in": "r²SCAN+rVV10", "starting_structure": "a calculated one from the Alexandria database"}, "values": {"band_gap_eV": 1.21, "gap_type": "indirect", "valence_top_at": "zone-boundary point k = (0, 0, 1)", "conduction_bottom_at": "zone-boundary point k = (0.5, 0.5, 0)", "least_direct_gap_eV": 2.58, "least_direct_gap_at": "zone-boundary point k = (0.5, 0.5, 0)", "band_gap_with_spin_orbit_eV": 1.15, "least_direct_gap_with_spin_orbit_eV": 2.53}, "ground_state": {"method": "r²SCAN+rVV10", "program": "dft", "energy_above_hull_meV_per_atom": 60, "band_gap_eV": 0.94, "band_gap_with_spin_orbit_eV": 0.87, "magnetic_order": "none"}, "run_times": {"this_property": ["HSE06 single point with band energies (7 atoms, 147 k-points, bands at 4 k-points): 18 s on 16 vCPUs (Intel Xeon).", "HSE06 single point (7 atoms, 32 k-points): 15 s on 16 vCPUs (Intel Xeon).", "HSE06+SOC single point (7 atoms, 32 k-points): 22 s on 16 vCPUs (Intel Xeon).", "Together these used 15 vCPU-minutes."]}}